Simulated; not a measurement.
{"formula": "Y6Si2TeSe3", "space_group": "C2/m", "property": "band gap", "method": {"name": "HSE06, without phonons or spin–orbit coupling, but for the values that name the coupling", "program": "dft", "known_error": "In our tests HSE06 closed several narrow gaps, of up to 0.3 eV, and an optical one of 0.75 eV. A zero can also be false where the real crystal has a lower symmetry."}, "notes": ["The calculation keeps the crystal's symmetry, so it could miss a gap that needs orbitals or charges to order, or atoms to pair."], "structure": {"cell": {"a": 18.015, "b": 4.13, "c": 8.336, "beta": 102.86}, "sites": [["Y", "4i", 0.1703, 0, 0.5765], ["Y", "4i", 0.1733, 0, 0.1057], ["Y", "4i", 0.4919, 0, 0.7301], ["Si", "4i", 0.3327, 0, 0.6646], ["Te", "2a", 0, 0, 0], ["Se", "2c", 0, 0, 0.5], ["Se", "4i", 0.3377, 0, 0.1635]], "relaxed_in": "r²SCAN+rVV10", "starting_structure": "a calculated one from the Alexandria database"}, "values": {"band_gap_eV": 0.0, "band_gap_with_spin_orbit_eV": 0.0}, "ground_state": {"method": "r²SCAN+rVV10", "program": "dft", "energy_above_hull_meV_per_atom": 35, "band_gap_eV": 0.0, "band_gap_with_spin_orbit_eV": 0.0, "magnetic_order": "none"}, "notes_on_the_results": {"notes": ["When HSE06 is made self-consistent with spin–orbit coupling, there is still no gap."]}, "run_times": {"this_property": ["HSE06 single point with band energies (12 atoms, 64 k-points, bands at 10 k-points): 39 s on 16 vCPUs (AMD EPYC).", "r²SCAN+SOC single point with band energies (12 atoms, 96 k-points, with a search for the band edges over many further k-points): 38 s on 16 vCPUs (AMD EPYC).", "HSE06+SOC single point with band energies (12 atoms, 64 k-points, bands at 3 k-points): 3.4 min on 32 vCPUs (AMD EPYC).", "r²SCAN single point (12 atoms, 36 k-points): 9 s on 4 vCPUs (AMD EPYC).", "r²SCAN single point (12 atoms, 288 k-points): 13 s on 16 vCPUs (AMD EPYC).", "r²SCAN single point with band energies (12 atoms, 160 k-points, bands at 225 k-points): 19 s on 16 vCPUs (AMD EPYC).", "Together these used 2.3 vCPU-hours."]}}